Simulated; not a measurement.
{"material": "Pd(111) on B-ended ScB₂(0001) (aluminium diboride structure)", "family": "metal films on ceramics with which they would react", "design": {"metal": "Pd(111)", "substrate": "ScB2(0001):B"}, "interface": "Pd(111) on B-ended ScB₂(0001) (aluminium diboride structure)", "metal_structure": "fcc", "model": "A clean film on a clean face, at 0 K. It is strained to a common cell with at least six of its atoms to a layer, and never to a smaller one or a multiple of that, even where the two lattices match, so it usually meets the face at many different sites. The work of adhesion is the work to part them, or twice the metal's surface energy if that is less. The contact angle follows from it by the Young–Dupré equation.", "method": "r²SCAN+rVV10 with PAW at 450 eV, in the DFT code. The learned potential PET-MAD searched for the face's reconstruction and the film's placing, and DFT relaxed the lowest that it found, with the ceramic's lower half held and the film's outer layers rigid. There is no dipole correction. Each material's crystal and surface energy, and an insulator's band edges, were calculated once beforehand, and aren't among this design's timed runs.", "check_against_measurements": {"summary": "This method failed its check. On 45 pairs that would react, changes in the work of adhesion were 1.3 J/m² from those of liquid drops, mostly read at second hand, where 0.45 was allowed and predicting none gives 0.94. Under half of the large changes had the right sign. The drops' works were divided by 0.78, for temperature. A real drop lies on the products of its reaction, while this film lies on the unreacted crystal. The angle was not scored, and the height and any barrier are unchecked.", "properties": {}}, "warnings": ["This face's ending names its highest atoms, or an ionic crystal's highest cation, which needn't make up its whole outer plane."], "work_of_adhesion_J_per_m2": 3.78, "work_to_part_J_per_m2": 4.85, "work_to_part_before_sides_relax_J_per_m2": 4.98, "work_to_part_by_PET_MAD_J_per_m2": 4.12, "given_back_as_sides_relax_J_per_m2": {"film": 0.07, "ceramic": 0.06}, "contact_angle_degrees": 0, "metal_surface_energy_J_per_m2": 1.89, "ceramic_surface_energy_mean_of_both_faces_J_per_m2": 3.67, "first_layer_above_highest_ceramic_atom_angstrom": 1.88, "first_layer_to_nearest_ceramic_atom": {"Pd–B": {"least_angstrom": 2.06, "mean_angstrom": 2.18, "film_atoms": 9, "film_atoms_near_the_least": 9, "near_means_within_angstrom": 0.35}, "Pd–Sc": {"least_angstrom": 3.21, "mean_angstrom": 3.76, "film_atoms": 9, "film_atoms_near_the_least": 1, "near_means_within_angstrom": 0.35}}, "in_the_top_angstrom_of_a_cell_of_the_bare_face": "2 B", "area_angstrom2": 59.7, "film_principal_strains": [0.0061, 0.0061], "angle_as_laid_between_film_shortest_in_plane_bond_and_face_shortest_repeat_degrees": 19.1, "k_mesh": [4, 4, 1], "crystals": ["ScB₂ is indexed in P6/mmm, with a = 3.139 Å, c = 3.518 Å, as DFT relaxed it. It started from the Crystallography Open Database's entry 1510831, which PET-MAD relaxed first."], "structure_relaxed_by_PET_MAD": {"cell_angstrom": [[-7.849, 2.719, 0.0], [-6.279, -5.438, 0.0], [0.0, 0.0, 28.451]], "elements": ["B", "B", "B", "B", "B", "B", "B", "B", "B", "B", "B", "B", "B", "B", "Sc", "Sc", "Sc", "Sc", "Sc", "Sc", "Sc", "B", "B", "B", "B", "B", "B", "B", "B", "B", "B", "B", "B", "B", "B", "Sc", "Sc", "Sc", "Sc", "Sc", "Sc", "Sc", "B", "B", "B", "B", "B", "B", "B", "B", "B", "B", "B", "B", "B", "B", "Sc", "Sc", "Sc", "Sc", "Sc", "Sc", "Sc", "Pd", "Pd", "Pd", "Pd", "Pd", "Pd", "Pd", "Pd", "Pd", "Pd", "Pd", "Pd", "Pd", "Pd", "Pd", "Pd", "Pd", "Pd", "Pd", "Pd", "Pd", "Pd", "Pd", "Pd", "Pd", "Pd", "Pd", "Pd", "Pd", "Pd", "Pd", "Pd", "Pd", "Pd", "Pd", "Pd"], "positions_angstrom": [[-4.728, 0.9, 14.268], [-9.41, -1.827, 14.268], [-7.836, -4.561, 14.29], [-6.28, -1.812, 14.143], [-12.56, -1.797, 14.272], [-3.122, -1.784, 14.283], [-7.886, 0.904, 14.281], [-9.428, -3.641, 14.268], [-7.814, -0.903, 14.292], [-6.306, -3.594, 14.284], [-4.724, -0.941, 14.291], [-10.976, -0.902, 14.271], [-1.571, -0.906, 14.139], [-6.295, 1.82, 14.27], [-10.991, -2.718, 12.586], [-9.409, -0.013, 12.552], [-7.856, -2.73, 12.552], [-6.289, 0.012, 12.55], [-4.695, -2.715, 12.553], [-3.156, -0.001, 12.55], [-6.275, -5.42, 12.552], [-4.709, 0.906, 10.766], [-9.419, -1.817, 10.765], [-7.848, -4.535, 10.766], [-6.278, -1.815, 10.764], [-12.554, -1.815, 10.766], [-3.137, -1.815, 10.766], [-7.849, 0.905, 10.766], [-9.421, -3.626, 10.766], [-7.848, -0.909, 10.766], [-6.279, -3.625, 10.767], [-4.711, -0.909, 10.767], [-10.987, -0.91, 10.766], [-1.57, -0.908, 10.766], [-6.277, 1.812, 10.767], [-10.988, -2.719, 9.002], [-9.418, -0.0, 9.002], [-7.849, -2.719, 9.002], [-6.279, -0.0, 9.002], [-4.709, -2.719, 9.002], [-3.139, -0.0, 9.002], [0.0, 0.0, 9.002], [-4.709, 0.907, 7.219], [-9.418, -1.812, 7.219], [-7.848, -4.531, 7.219], [-6.278, -1.812, 7.219], [-12.557, -1.812, 7.219], [-3.139, -1.812, 7.219], [-7.848, 0.907, 7.219], [-9.419, -3.625, 7.218], [-7.849, -0.907, 7.218], [-6.279, -3.625, 7.218], [-4.71, -0.907, 7.218], [-10.989, -0.907, 7.218], [-1.57, -0.907, 7.218], [-6.28, 1.812, 7.218], [-10.988, -2.719, 5.5], [-9.418, -0.0, 5.5], [-7.849, -2.719, 5.5], [-6.279, -0.0, 5.5], [-4.709, -2.719, 5.5], [-3.139, -0.0, 5.5], [-7.849, 2.718, 5.5], [-11.008, -2.716, 15.727], [-8.929, -0.89, 16.183], [-13.118, -4.532, 16.194], [-8.388, -3.618, 16.191], [-6.317, -1.804, 16.215], [-10.496, -5.432, 16.199], [-13.636, -1.813, 16.187], [-11.557, 0.018, 16.178], [-15.735, -3.616, 16.212], [-12.573, -3.007, 18.419], [-10.507, -1.222, 18.41], [-14.694, -4.835, 18.468], [-9.994, -3.906, 18.419], [-7.888, -2.119, 18.471], [-12.082, -5.727, 18.474], [-15.2, -2.11, 18.468], [-13.107, -0.291, 18.468], [-17.308, -3.914, 18.469], [-14.167, -3.316, 20.704], [-12.074, -1.503, 20.704], [-9.981, 0.309, 20.704], [-11.551, -4.222, 20.704], [-9.458, -2.41, 20.704], [-7.365, -0.597, 20.704], [-8.935, -5.128, 20.704], [-6.842, -3.316, 20.704], [-4.749, -1.503, 20.704], [-11.028, -2.712, 22.951], [-8.935, -0.899, 22.951], [-13.121, -4.524, 22.951], [-8.412, -3.618, 22.951], [-6.319, -1.805, 22.951], [-10.504, -5.43, 22.951], [-13.644, -1.805, 22.951], [-11.551, 0.007, 22.951], [-15.737, -3.618, 22.951]]}, "structure_relaxed_by_DFT": {"cell_angstrom": [[-7.849, 2.719, 0.0], [-6.279, -5.438, 0.0], [0.0, 0.0, 28.451]], "elements": ["B", "B", "B", "B", "B", "B", "B", "B", "B", "B", "B", "B", "B", "B", "Sc", "Sc", "Sc", "Sc", "Sc", "Sc", "Sc", "B", "B", "B", "B", "B", "B", "B", "B", "B", "B", "B", "B", "B", "B", "Sc", "Sc", "Sc", "Sc", "Sc", "Sc", "Sc", "B", "B", "B", "B", "B", "B", "B", "B", "B", "B", "B", "B", "B", "B", "Sc", "Sc", "Sc", "Sc", "Sc", "Sc", "Sc", "Pd", "Pd", "Pd", "Pd", "Pd", "Pd", "Pd", "Pd", "Pd", "Pd", "Pd", "Pd", "Pd", "Pd", "Pd", "Pd", "Pd", "Pd", "Pd", "Pd", "Pd", "Pd", "Pd", "Pd", "Pd", "Pd", "Pd", "Pd", "Pd", "Pd", "Pd", "Pd", "Pd", "Pd", "Pd", "Pd"], "positions_angstrom": [[-4.727, 0.902, 14.203], [-9.415, -1.829, 14.206], [-7.844, -4.543, 14.206], [-6.283, -1.816, 14.136], [-12.558, -1.804, 14.205], [-3.137, -1.803, 14.207], [-7.865, 0.9, 14.203], [-9.427, -3.637, 14.198], [-7.833, -0.896, 14.219], [-6.301, -3.615, 14.212], [-4.712, -0.929, 14.216], [-10.98, -0.905, 14.201], [-1.572, -0.907, 14.132], [-6.29, 1.82, 14.198], [-10.991, -2.72, 12.539], [-9.422, -0.007, 12.535], [-7.858, -2.719, 12.534], [-6.278, 0.003, 12.534], [-4.709, -2.726, 12.534], [-3.147, 0.002, 12.534], [-6.277, -5.436, 12.533], [-4.709, 0.907, 10.75], [-9.423, -1.813, 10.75], [-7.85, -4.532, 10.752], [-6.28, -1.813, 10.757], [-12.558, -1.816, 10.75], [-3.141, -1.814, 10.753], [-7.85, 0.906, 10.753], [-9.421, -3.623, 10.75], [-7.85, -0.906, 10.752], [-6.28, -3.626, 10.752], [-4.71, -0.907, 10.752], [-10.99, -0.908, 10.75], [-1.571, -0.907, 10.755], [-6.278, 1.812, 10.75], [-10.988, -2.719, 9.002], [-9.418, 0.0, 9.002], [-7.849, -2.719, 9.002], [-6.279, 0.0, 9.002], [-4.709, -2.719, 9.002], [-3.139, 0.0, 9.002], [0.0, 0.0, 9.002], [-4.709, 0.907, 7.219], [-9.418, -1.812, 7.219], [-7.848, -4.531, 7.219], [-6.278, -1.812, 7.219], [-12.557, -1.812, 7.219], [-3.139, -1.812, 7.219], [-7.848, 0.907, 7.219], [-9.419, -3.625, 7.218], [-7.849, -0.907, 7.218], [-6.279, -3.625, 7.218], [-4.71, -0.907, 7.218], [-10.989, -0.907, 7.218], [-1.57, -0.907, 7.218], [-6.28, 1.812, 7.218], [-10.988, -2.719, 5.5], [-9.418, -0.0, 5.5], [-7.849, -2.719, 5.5], [-6.279, -0.0, 5.5], [-4.709, -2.719, 5.5], [-3.139, -0.0, 5.5], [-7.849, 2.718, 5.5], [-11.01, -2.719, 15.748], [-8.919, -0.899, 16.135], [-13.115, -4.533, 16.133], [-8.383, -3.625, 16.131], [-6.306, -1.804, 16.195], [-10.489, -5.436, 16.14], [-13.634, -1.808, 16.135], [-11.542, 0.014, 16.126], [-15.725, -3.622, 16.193], [-12.568, -3.011, 18.354], [-10.507, -1.225, 18.351], [-14.684, -4.839, 18.414], [-9.99, -3.902, 18.352], [-7.889, -2.115, 18.414], [-12.072, -5.724, 18.415], [-15.199, -2.103, 18.413], [-13.106, -0.298, 18.412], [-17.312, -3.919, 18.414], [-14.163, -3.316, 20.634], [-12.07, -1.504, 20.634], [-9.977, 0.309, 20.634], [-11.547, -4.223, 20.634], [-9.454, -2.41, 20.634], [-7.361, -0.598, 20.634], [-8.931, -5.129, 20.634], [-6.838, -3.316, 20.634], [-4.745, -1.504, 20.634], [-11.024, -2.712, 22.881], [-8.931, -0.9, 22.881], [-13.116, -4.525, 22.881], [-8.407, -3.618, 22.881], [-6.314, -1.806, 22.881], [-10.5, -5.431, 22.881], [-13.64, -1.806, 22.881], [-11.547, 0.007, 22.881], [-15.733, -3.618, 22.881]]}, "work_of_adhesion_is_capped": "The calculated work to part is larger than the metal's own work of cohesion, so the work of adhesion is the latter. The work to part is the interface's, and a margin of under about 0.1 J/m² doesn't settle which would break first.", "notes_on_the_results": {"warnings": ["By PET-MAD's energies of known phases, these two would react, by 0.24 eV an atom. This is their contact before any new phase has grown."]}, "run_times": ["search of a film's placings with PET-MAD (99 atoms): 34 s on 16 vCPUs (AMD EPYC).", "r²SCAN+rVV10 relaxation of a slab, 5 runs (36 to 99 atoms): 46 to 320 s each on 16 vCPUs (AMD EPYC, Intel Xeon)."]}